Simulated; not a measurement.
{"formula": "ZnNiTe", "space_group": "R3m", "property": "optical response and colour of a metal", "method": {"name": "r²SCAN+rVV10", "program": "dft", "known_error": "In our tests on 21 metals, its reflectance near 633 nm missed the measured one by 4 percentage points in the median, but by 19 to 28 in copper, TiN and AuAl₂, and in an earlier test by 38 in VN."}, "notes": ["The spectrum is that of independent particles, without local fields or spin–orbit coupling. The free electrons' damping isn't calculated, but taken as 0.1 eV. The transitions between bands are smeared by 0.1 eV, and their lifetimes, which would smooth peaks and dips, are left out.", "A reflectance is a flat surface's at normal incidence, and the colour is that of its mirror reflection in daylight. They and ε are means over polarisations. The film is free-standing and has that mean ε, and the sunlight is AM1.5G. The sphere is far smaller than the wavelength, and a value for a range is a mean over photon energy. The dip is the lowest clear local minimum from 390 to 750 nm, and its place is only rough.", "Local fields would change ε most for light polarised perpendicular to its layers.", "The lowest plasmon is taken as the first energy at which ε₁ rises through zero with an ε₂ under 2, or under 5 if that zero is sharp. The strongest peak of energy loss can lie far higher."], "structure": {"cell": {"a": 4.042, "c": 24.47}, "sites": [["Zn", "3a", 0, 0, 0], ["Zn", "3a", 0, 0, 0.3971], ["Ni", "3a", 0, 0, 0.1026], ["Ni", "3a", 0, 0, 0.7123], ["Te", "3a", 0, 0, 0.6098], ["Te", "3a", 0, 0, 0.8143]], "relaxed_in": "r²SCAN+rVV10", "starting_structure": "a calculated one from the Alexandria database"}, "values": {"unscreened_plasma_energy_of_free_electrons_eV": 3.83, "least_unscreened_plasma_energy_over_polarisations_eV": 1.72, "polarisation_of_plasmon_and_onset": "across c", "lowest_plasmon_eV": 1.33, "interband_onset_eV": null, "width_of_clear_window_above_plasmon_eV": 0.0, "reflectance_percent": {"450 nm": 31, "550 nm": 45, "633 nm": 50, "650 nm": 51}, "permittivity_at_633_nm": {"ε1": 0.22, "ε2": 14}, "dip_in_reflectance": {"wavelength_nm": 430, "reflectance_percent": 29}, "interband_ε2": {"0.5 eV": 19, "0.75 eV": 23, "1 eV": 7.7, "1.25 eV": 4.7, "1.5 eV": 8.7, "2 eV": 13, "3 eV": 7.1, "5 eV": 8.6}, "colour_CIELAB": {"L*": 72, "a*": 0, "b*": 16, "C*": 16}, "sunlight_absorbed_by_an_opaque_piece_percent": 52, "daylight_through_a_10_nm_film_percent": 40, "width_of_hyperbolic_range_eV": 0.25, "absorption_of_a_small_sphere_in_water_um2_per_um3": {"400 to 700 nm": 20, "700 to 1350 nm": 7.6}, "mean_interband_ε2_from_800_to_2500_nm": 13}, "ground_state": {"method": "r²SCAN+rVV10", "program": "dft", "energy_above_hull_meV_per_atom": 72, "magnetic_order": "none"}, "notes_on_the_results": {"notes": ["The free electrons' plasma energy is 3.83 eV (4.5 across c and 1.7 along c). The plasmon is given for light polarised across c, where the crystal conducts best. With the transitions between bands, the lowest plasmon lies at 1.33 eV, where that polarisation's ε₁ rises through zero and ε₂, with the free electrons' part, is 4.5. With such a loss a zero counts only if its width is under a fifth of its energy, and this one's width is 0.16 eV, which depends on the assumed damping. By axis, the lowest plasmons are: 1.33 eV across c and none under 8 eV (a zero at 0.37 eV is too damped) along c.", "Up to 8 eV, the mean ε₂ of the transitions between bands has local peaks of 20 at 1.7 eV and 10 at 5.4 eV. For light polarised across c, the ε₂ of the transitions between bands is already over 1 at 0.3 eV, the lowest energy that is looked at, so no onset is given. It is over 1 at the plasmon, so no clear window, in which it would stay under 1, opens there.", "At 633 nm, by axis, ε is −3.7 + 14i across c and 8.1 + 14i along c. Depending on the polarisation, it reflects 54% across c and 42% along c, a contrast of 11 points by the unrounded values.", "Between 0.5 and 5 eV, a small sphere of it in water absorbs with its most prominent peak at 1.28 eV, where its cross-section for each volume is 20 μm² per μm³ and ε is −2.9 + 4.8i for the polarisation that absorbs most. By 5 eV that cross-section has risen further, to 43. The sphere's plasmon needs ε₁ near −3.5 and a small ε₂.", "From 0.98 eV to 1.23 eV the crystal is hyperbolic: ε₁ is negative for one polarisation and positive for another, and in both larger in size than ε₂. The loss matters least at 1.12 eV, where ε is −11 + 7.3i across c and 11 + 6.9i along c. Its lower end is set by the positive ε₁, and just beyond it ε is 6.7 + 6.9i along c. Its upper end is set by the negative ε₁, and just beyond it ε is −5.0 + 5.2i across c."]}, "run_times": {"this_property": ["r²SCAN+rVV10 single point with independent-particle optics (6 atoms, 578 k-points, 289-point k-mesh for the optics, 91 bands, k·p interpolation between the k-points): 1.9 min on 4 vCPUs (AMD EPYC)."]}}